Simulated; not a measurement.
{"formula": "C14H10IN", "space_group": "Cc", "property": "electric field gradients and quadrupole couplings", "method": {"name": "r²SCAN+rVV10", "program": "dft", "known_error": "In our tests on 74 crystals, 83 quadrupole couplings of various elements lay typically 10% from the measured ones, and within 25% four times in five, though small ones can be far off."}, "notes": ["The gradients are for atoms at rest. Vzz is the tensor's principal value of largest size. A coupling is the size of eQVzz/h, for the isotope's tabulated quadrupole moment Q (Stone, IAEA, INDC(NDS)-0833, 2021). A site's number counts its element's sites in the structure's order.", "Spin–orbit coupling is left out, which can move the gradients at and beside I. In our tests it moved some heavy elements' by next to nothing, and Bi's in Bi₂Se₃ by over half.", "Our tests had no ²H, and no ¹⁴N in a molecule. Where water or a CH₃, NH₃ or NH₄ group turns, a measured coupling is an average, and can be far smaller.", "The remaining notes are on the crystal's structure and ground state.", "In a crystal of molecules, the gap in r²SCAN+rVV10 was typically 35 to 45% narrower than by G₀W₀ in our tests."], "values": {"sites": {"C1": {"Vzz_1e21_V_per_m2": 2.63, "asymmetry": 0.23}, "C2": {"Vzz_1e21_V_per_m2": 2.82, "asymmetry": 0.21}, "C3": {"Vzz_1e21_V_per_m2": -2.92, "asymmetry": 0.39}, "C4": {"Vzz_1e21_V_per_m2": 2.08, "asymmetry": 0.37}, "C5": {"Vzz_1e21_V_per_m2": 2.54, "asymmetry": 0.12}, "C6": {"Vzz_1e21_V_per_m2": 2.41, "asymmetry": 0.45}, "C7": {"Vzz_1e21_V_per_m2": 0.98, "asymmetry": 0.55}, "C8": {"Vzz_1e21_V_per_m2": 2.29, "asymmetry": 0.34}, "C9": {"Vzz_1e21_V_per_m2": 2.61, "asymmetry": 0.12}, "C10": {"Vzz_1e21_V_per_m2": 3.03, "asymmetry": 0.11}, "C11": {"Vzz_1e21_V_per_m2": 3.08, "asymmetry": 0.07}, "C12": {"Vzz_1e21_V_per_m2": 2.76, "asymmetry": 0.21}, "C13": {"Vzz_1e21_V_per_m2": 3.13, "asymmetry": 0.07}, "C14": {"Vzz_1e21_V_per_m2": -2.72, "asymmetry": 0.25}, "H1": {"Vzz_1e21_V_per_m2": 2.9, "asymmetry": 0.07, "isotope": "2H", "quadrupole_coupling_size_MHz": 0.2, "highest_NQR_line_MHz": 0.154}, "H2": {"Vzz_1e21_V_per_m2": 2.86, "asymmetry": 0.07, "isotope": "2H", "quadrupole_coupling_size_MHz": 0.198, "highest_NQR_line_MHz": 0.152}, "H3": {"Vzz_1e21_V_per_m2": 2.89, "asymmetry": 0.06, "isotope": "2H", "quadrupole_coupling_size_MHz": 0.199, "highest_NQR_line_MHz": 0.152}, "H4": {"Vzz_1e21_V_per_m2": 2.87, "asymmetry": 0.07, "isotope": "2H", "quadrupole_coupling_size_MHz": 0.198, "highest_NQR_line_MHz": 0.152}, "H5": {"Vzz_1e21_V_per_m2": 2.88, "asymmetry": 0.07, "isotope": "2H", "quadrupole_coupling_size_MHz": 0.199, "highest_NQR_line_MHz": 0.153}, "H6": {"Vzz_1e21_V_per_m2": 2.88, "asymmetry": 0.05, "isotope": "2H", "quadrupole_coupling_size_MHz": 0.199, "highest_NQR_line_MHz": 0.152}, "H7": {"Vzz_1e21_V_per_m2": 2.93, "asymmetry": 0.05, "isotope": "2H", "quadrupole_coupling_size_MHz": 0.203, "highest_NQR_line_MHz": 0.155}, "H8": {"Vzz_1e21_V_per_m2": 2.99, "asymmetry": 0.08, "isotope": "2H", "quadrupole_coupling_size_MHz": 0.206, "highest_NQR_line_MHz": 0.159}, "H9": {"Vzz_1e21_V_per_m2": 2.85, "asymmetry": 0.06, "isotope": "2H", "quadrupole_coupling_size_MHz": 0.197, "highest_NQR_line_MHz": 0.151}, "H10": {"Vzz_1e21_V_per_m2": 2.86, "asymmetry": 0.05, "isotope": "2H", "quadrupole_coupling_size_MHz": 0.198, "highest_NQR_line_MHz": 0.151}, "N": {"Vzz_1e21_V_per_m2": -7.97, "asymmetry": 0.08, "isotope": "14N", "quadrupole_coupling_size_MHz": 3.94, "highest_NQR_line_MHz": 3.03}, "I": {"Vzz_1e21_V_per_m2": 118, "asymmetry": 0.07, "Vzz_axis": "towards a neighbouring C", "isotope": "127I", "quadrupole_coupling_size_MHz": 1967, "highest_NQR_line_MHz": 589}}}, "structure": {"cell": {"a": 6.982, "b": 20.277, "c": 8.184, "beta": 100.35}, "sites": [["C", "4a", 0, 0.0315, 0], ["C", "4a", 0.024, 0.1441, 0.6544], ["C", "4a", 0.0181, 0.1678, 0.4938], ["C", "4a", 0.0859, 0.0634, 0.1466], ["C", "4a", 0.1903, 0.419, 0.5254], ["C", "4a", 0.2697, 0.1009, 0.3815], ["C", "4a", 0.2766, 0.0624, 0.2449], ["C", "4a", 0.2713, 0.386, 0.67], ["C", "4a", 0.3031, 0.4598, 0.4415], ["C", "4a", 0.3716, 0.2314, 0.0637], ["C", "4a", 0.3784, 0.2545, 0.2245], ["C", "4a", 0.4422, 0.2701, 0.9475], ["C", "4a", 0.4549, 0.3165, 0.27], ["C", "4a", 0.4692, 0.3955, 0.7292], ["H", "4a", 0.0363, 0.413, 0.4763], ["H", "4a", 0.078, 0.0948, 0.6868], ["H", "4a", 0.0874, 0.0006, 0.9343], ["H", "4a", 0.1837, 0.3547, 0.7347], ["H", "4a", 0.2357, 0.4848, 0.3286], ["H", "4a", 0.3115, 0.1831, 0.0286], ["H", "4a", 0.3227, 0.2245, 0.3148], ["H", "4a", 0.4029, 0.0363, 0.22], ["H", "4a", 0.4379, 0.2527, 0.8216], ["H", "4a", 0.4573, 0.3348, 0.3947], ["N", "4a", 0.0851, 0.1275, 0.3736], ["I", "4a", 0.4984, 0.1209, 0.5728]], "relaxed_in": "r²SCAN+rVV10", "starting_structure": "a measured one from the Crystallography Open Database"}, "ground_state": {"method": "r²SCAN+rVV10", "program": "dft", "energy_above_hull_meV_per_atom": 243, "magnetic_order": "none"}, "notes_on_the_results": {"notes": ["Among the atoms of I, Vzz lies along 2 different directions.", "By Löwdin's projections, I's p orbital along the axis of Vzz holds 1.05 electrons, and the two across it 1.93 each on average. These counts move charge from anions to cations, so they compare only between sites with like neighbours, and to about 0.03 electron. In our tests such counts followed large changes of a gradient, but not always those of about 10%."]}, "run_times": {"this_property": ["r²SCAN+rVV10 single point with electric field gradients (52 atoms, 80 k-points): 32 s on 16 vCPUs (AMD EPYC).", "r²SCAN+rVV10 single point (52 atoms, 80 k-points): 47 s on 16 vCPUs (AMD EPYC).", "Together these used 21 vCPU-minutes."]}}